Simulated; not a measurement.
{"property": "hyperfine couplings of a paramagnetic defect, as ESR and ENDOR would see them", "host": "polar orthorhombic HfO₂", "formula": "HfO2", "defect": "Mg on a site of Hf next to Ti on a site of Hf", "symbol": "Mg_Hf–Ti_Hf", "charge": -1, "spin_S": "1/2", "method": "Every coupling is calculated by DFT, and not measured, in the plane-wave PAW program VASP 6.6.1 (a patched build), with the tensors as in Szász, Hornos, Marsman and Gali (Phys. Rev. B 88, 075202). Each is under its method's name: the screened hybrid HSE06; DD-PBE0, an unscreened hybrid with a share of 1/ε∞ = 0.212 of exact exchange (with ε∞ from r²SCAN in our DFT code); the meta-GGA r²SCAN; or the GGA PBEsol. With less exact exchange a trapped carrier tends to spread further. The cell has 144 sites, on r²SCAN's lattice from our DFT code, with the Γ point alone, a cutoff of 405 eV and the PAW files Hf_sv, Mg_pv, O and Ti_sv. The starting structure and the spin came from an earlier search over sites, shapes and spins, in r²SCAN and HSE06 in our DFT code. HSE06 relaxed it at that spin, aiming at forces under 0.05 eV/Å. Each method was then made self-consistent at that one structure and spin, from HSE06's orbitals. The contact term includes VASP's perturbative term for the core's polarisation at O and Ti, which VASP finds with a GGA's potential in every method. It leaves out the frozen core's polarisation at Hf and Mg. No quadrupole coupling is given for Hf, as the field gradient there depends too much on the PAW file or on spin–orbit coupling. The calculation is scalar-relativistic, with no spin–orbit coupling, and so has no g shift and no orbital term. It has no vibrations either. Nuclear spins, moments and abundances are from EasySpin's table, after Stone (IAEA INDC(NDS)-0658 and 0650).", "lab_check": "For nuclei other than transition-metal guests' own, the method passed its check against 73 measured couplings of 45 centres: HSE06's median error in a coupling's size was 7%, with 65 within 30%. DD-PBE0's was 7%, r²SCAN's 10% and PBEsol's 19%. HSE06's median error in 16 measured quadrupole couplings' sizes was 8%, and 58 of 71 centres had the point group of their source's model. Signs weren't checked, and many of the measured values were read from abstracts or from others' tables. Another 8 measured centres have no finished calculation.", "known_error": "In tests in HSE06 on a few centres, the largest coupling of the atom with the most spin changed by up to 7% in a cell twice as large (5 centres, in SiC, AlN, Si₃N₄ and HfO₂), by up to 3% with a higher cutoff and finer grids (9 centres), and by under 1% when relaxed further (10). In the first two of those tests, weaker couplings changed by up to 11% and 6%. All of those were at the Γ point. For five more centres in smaller cells of InGaZnO₄, In₂O₃ and ZnO, three of them at a mean-value point, the higher cutoff and finer grids changed none by over 4%. In narrower gaps the spin reaches further, and the errors are larger: for Se⁺ in Si, in PBEsol, 512 sites on a mesh changed the nearest Si's coupling by about 20%, and a weaker one by over a factor of two. Each PAW file was tested on a few small radicals or free ions, against all-electron X2C in PySCF in the same functional, with the coupling's operator by our own code. Each isotope below has VASP's error in a for the worst test with s-like spin, and for the worst with pure p or d spin, whose a comes from polarisation alone, where there was such a test. Those errors are percentages of the all-electron HSE06 value, and a positive one lies on the side away from zero. With p or d spin, much of r²SCAN's and PBEsol's difference from HSE06 in a is this error in the core's treatment, so b and the atoms' spins compare the functionals more fairly. The field gradients weren't tested in that way. Quadrupole couplings of B, Zn, Ga, Ge and In may be somewhat off. Searching 61 defects again, with three times the random moves, found a lower state at 7 of their 183 stable charges (4%).", "definitions": "Couplings are for H = S·A·I, with the state's whole spin S, and include the sign of the isotope's magnetic moment. The isotropic part a is the contact term. The axial part b is half of the dipolar principal value of largest size, so an axial tensor has a + 2b along its axis and a − b across it. At g = 2, 28.0 MHz splits a line by 1 mT. Vzz is the electric field gradient's principal value of largest size, and η is |Vxx − Vyy|/|Vzz|. In the methods other than HSE06, b and Vzz are from the principal values whose axes lie nearest to HSE06's. An atom's spin is the net spin, in electrons, of all the space that is nearer to it than to any other atom, so a vacancy's is shared among its neighbours. The parts by angular momentum are those within its PAW sphere, which misses much of a diffuse orbital and can take in some of a neighbour's. Places are in Å from the defect's middle. They and the axes are in the Cartesian frame of the primitive cell below. A small v is a vacancy.", "notes": ["In the search this charge was never the lowest, at any Fermi level in the gap, so it would be seen only out of equilibrium, as after light or irradiation.", "In the search for starts this host's cell held electrons even around isovalent Zr, so a weakly held electron may be partly the host's own."], "structure_in_HSE06": {"in_words": "One Mg lies on a 7-fold site of Hf, with 7 O at 2.08 to 2.46 Å. One Ti lies on a 7-fold site of Hf, with 7 O at 1.78 to 2.52 Å. Those two atoms are 3.68 Å apart.", "atoms_as_element_x_y_z_spin": ["Mg 0.24 -1.32 -1.26 0.00", "Ti -0.24 1.32 1.26 0.00", "O 0.68 -0.08 0.66 0.01", "O -0.70 0.46 2.97 0.00", "O -1.91 0.48 0.53 0.00", "O 1.15 2.37 2.38 0.00", "O -0.72 0.33 -2.10 0.85", "O -1.24 -2.23 -0.09 0.00", "O 1.42 -2.56 -0.04 0.00", "O -1.16 2.72 -0.06 0.00", "O 1.88 -0.22 -2.09 0.04", "O 1.27 -2.68 -2.64 0.00", "O -1.44 2.80 2.46 0.00", "O -1.48 -2.32 -2.70 0.01", "O 1.47 2.49 -0.16 0.00"]}, "spin_on_all_atoms_by_element": {"HSE06": {"Hf": -0.03, "Mg": -0.01, "O": 1.03, "Ti": 0.0}, "DD-PBE0": {"Hf": -0.02, "Mg": -0.01, "O": 1.03, "Ti": 0.0}, "r²SCAN": {"Hf": -0.03, "Mg": -0.01, "O": 1.03, "Ti": 0.0}, "PBEsol": {"Hf": -0.02, "Mg": 0.0, "O": 1.03, "Ti": 0.0}}, "isotopes": {"²⁵Mg": {"I": "5/2", "γ/2π_MHz/T": -2.608, "Q_barn": 0.199, "natural_abundance_percent": 10.0, "tests_on_radicals": {"with s-like spin": {"all_electron_a_in_HSE06_MHz": -177, "VASP's_error_percent": {"HSE06": 0, "r²SCAN": -6, "PBEsol": 0}}, "VASP's_error_in_b_in_HSE06_percent": 1}}, "⁴⁷Ti": {"I": "5/2", "γ/2π_MHz/T": -2.404, "Q_barn": 0.302, "natural_abundance_percent": 7.44, "tests_on_radicals": {"with pure d spin": {"all_electron_a_in_HSE06_MHz": 54.8, "VASP's_error_percent": {"HSE06": 21, "r²SCAN": -7}}, "with s-like spin": {"all_electron_a_in_HSE06_MHz": -40.1, "VASP's_error_percent": {"HSE06": -18, "r²SCAN": 28, "PBEsol": -20}}, "VASP's_error_in_b_in_HSE06_percent": 6}}, "¹⁷O": {"I": "5/2", "γ/2π_MHz/T": -5.774, "Q_barn": -0.0256, "natural_abundance_percent": 0.038, "tests_on_radicals": {"with s-like spin": {"all_electron_a_in_HSE06_MHz": -275, "VASP's_error_percent": {"HSE06": 3, "r²SCAN": 15, "PBEsol": 6}}, "with pure p spin": {"all_electron_a_in_HSE06_MHz": -58.8, "VASP's_error_percent": {"HSE06": 5, "r²SCAN": 69, "PBEsol": 19}}, "VASP's_error_in_b_in_HSE06_percent": 2}}, "¹⁷⁷Hf": {"I": "7/2", "γ/2π_MHz/T": 1.728, "Q_barn": 3.37, "natural_abundance_percent": 18.6, "tests_on_radicals": {"with pure d spin": "none", "with s-like spin": {"all_electron_a_in_HSE06_MHz": 511, "VASP's_error_percent": {"HSE06": 10, "r²SCAN": 10, "PBEsol": 12}}, "VASP's_error_in_b_in_HSE06_percent": -7}}}, "about_the_shells": "No symmetry was imposed on the runs. The approximate point group has those of the crystal's operations that keep the nearby atoms within 0.07 Å (0.2 Å in a flexible network, if its bonds match), and the main spins and their couplings within 15%, in HSE06 or on a mesh if one was run. Spins and tensors are averaged over it, since the supercell and its k-point often have less symmetry than the defect. Where they split like nuclei by more than that, the group found is too low. A shell is the nuclei of one element that lie about as far from the defect's middle and whose principal values match within about 5% of the largest, by symmetry or by chance. Its values are their mean, and its place, neighbours and axis are those of one of them. Only the defect's own atoms, those with the most spin and the most strongly coupled are given, and none that lies nearly as close to the defect's image in the next cell. The values are for one frozen structure, whose spin can be gathered on fewer atoms than ESR finds. A real centre that hops or tunnels between like distortions shows their average, and one on another of the host's sites may differ.", "approximate_point_group": "C1", "shells": [{"nucleus": "²⁵Mg", "count": 1, "role": "the defect's own", "place_Å": "0.24 -1.32 -1.26", "from_the_nearest_atom_with_the_most_spin_Å": 2.08, "neighbours": "7 O at 2.08 to 2.46 Å", "spin_on_each_atom": {"HSE06": -0.005, "DD-PBE0": -0.005, "r²SCAN": -0.005, "PBEsol": -0.004}, "spin_in_its_sphere_in_HSE06": {"s": -0.001, "p": -0.001}, "isotropic_a_MHz": {"HSE06": 2.93, "DD-PBE0": 2.88, "r²SCAN": 2.87, "PBEsol": 2.79}, "axial_b_MHz": {"HSE06": -0.25, "DD-PBE0": -0.25, "r²SCAN": -0.18, "PBEsol": -0.17}, "principal_values_in_HSE06_MHz": [3.19, 3.17, 2.43], "axis_of_b_in_HSE06": "-0.43 0.82 -0.38", "quadrupole_coupling_eQVzz/h_MHz": {"HSE06": 9.35, "DD-PBE0": 9.34, "r²SCAN": 9.54, "PBEsol": 9.21}, "η_in_HSE06": 0.38}, {"nucleus": "⁴⁷Ti", "count": 1, "role": "the defect's own", "place_Å": "-0.24 1.32 1.26", "from_the_nearest_atom_with_the_most_spin_Å": 3.53, "neighbours": "7 O at 1.78 to 2.52 Å", "spin_on_each_atom": {"HSE06": -0.001, "DD-PBE0": -0.001, "r²SCAN": -0.001, "PBEsol": -0.001}, "spin_in_its_sphere_in_HSE06": {"d": -0.001}, "isotropic_a_MHz": {"HSE06": 0.04, "DD-PBE0": 0.03, "r²SCAN": 0.09, "PBEsol": 0.07}, "core's_part_of_a_in_HSE06_MHz": -0.06, "axial_b_MHz": {"HSE06": -0.08, "DD-PBE0": -0.08, "r²SCAN": -0.08, "PBEsol": -0.07}, "principal_values_in_HSE06_MHz": [-0.13, 0.13, 0.12], "axis_of_b_in_HSE06": "0.15 0.30 0.94", "quadrupole_coupling_eQVzz/h_MHz": {"HSE06": -36.4, "DD-PBE0": -36.6, "r²SCAN": -36.2, "PBEsol": -37.4}, "η_in_HSE06": 0.9}, {"nucleus": "¹⁷O", "count": 1, "role": "the one with the most spin in HSE06", "place_Å": "-0.72 0.33 -2.10", "neighbours": "1 Mg at 2.08 Å and 2 Hf at 2.24 to 2.25 Å", "spin_on_each_atom": {"HSE06": 0.846, "DD-PBE0": 0.827, "r²SCAN": 0.764, "PBEsol": 0.613}, "spin_in_its_sphere_in_HSE06": {"s": 0.012, "p": 0.678}, "isotropic_a_MHz": {"HSE06": -47.9, "DD-PBE0": -44.6, "r²SCAN": -93.2, "PBEsol": -26.5}, "core's_part_of_a_in_HSE06_MHz": 107, "axial_b_MHz": {"HSE06": -126, "DD-PBE0": -124, "r²SCAN": -115, "PBEsol": -90.7}, "principal_values_in_HSE06_MHz": [-300, 78.8, 77.4], "axis_of_b_in_HSE06": "0.76 0.53 0.38", "quadrupole_coupling_eQVzz/h_MHz": {"HSE06": -14.4, "DD-PBE0": -14.1, "r²SCAN": -12.8, "PBEsol": -9.51}, "η_in_HSE06": 0.08}, {"nucleus": "¹⁷O", "count": 1, "place_Å": "-3.24 -0.24 -2.06", "from_the_nearest_atom_with_the_most_spin_Å": 2.58, "neighbours": "3 Hf at 2.03 to 2.22 Å", "spin_on_each_atom": {"HSE06": 0.069, "DD-PBE0": 0.075, "r²SCAN": 0.09, "PBEsol": 0.112}, "spin_in_its_sphere_in_HSE06": {"s": 0.002, "p": 0.063}, "isotropic_a_MHz": {"HSE06": -13.6, "DD-PBE0": -12.9, "r²SCAN": -17.5, "PBEsol": -9.53}, "core's_part_of_a_in_HSE06_MHz": 10.3, "axial_b_MHz": {"HSE06": -12.3, "DD-PBE0": -13.2, "r²SCAN": -15.3, "PBEsol": -17.6}, "principal_values_in_HSE06_MHz": [-38.2, -1.36, -1.13], "axis_of_b_in_HSE06": "1.00 -0.02 -0.02", "quadrupole_coupling_eQVzz/h_MHz": {"HSE06": 2.04, "DD-PBE0": 2.02, "r²SCAN": 1.95, "PBEsol": 1.9}, "η_in_HSE06": 0.57}, {"nucleus": "¹⁷O", "count": 1, "place_Å": "1.88 -0.22 -2.09", "from_the_nearest_atom_with_the_most_spin_Å": 2.66, "neighbours": "2 Hf at 2.00 to 2.08 Å and 1 Mg at 2.14 Å", "spin_on_each_atom": {"HSE06": 0.039, "DD-PBE0": 0.044, "r²SCAN": 0.065, "PBEsol": 0.1}, "spin_in_its_sphere_in_HSE06": {"s": 0.001, "p": 0.035}, "isotropic_a_MHz": {"HSE06": -7.07, "DD-PBE0": -6.99, "r²SCAN": -11.1, "PBEsol": -6.24}, "core's_part_of_a_in_HSE06_MHz": 5.67, "axial_b_MHz": {"HSE06": -7.01, "DD-PBE0": -7.84, "r²SCAN": -11.0, "PBEsol": -15.5}, "principal_values_in_HSE06_MHz": [-21.1, -0.16, 0.05], "axis_of_b_in_HSE06": "0.93 -0.37 0.02", "quadrupole_coupling_eQVzz/h_MHz": {"HSE06": -1.19, "DD-PBE0": -1.14, "r²SCAN": -0.97, "PBEsol": -0.3}, "η_in_HSE06": 0.55}, {"nucleus": "¹⁷⁷Hf", "count": 1, "place_Å": "-2.48 1.47 -1.28", "from_the_nearest_atom_with_the_most_spin_Å": 2.24, "neighbours": "7 O at 2.03 to 2.27 Å", "spin_on_each_atom": {"HSE06": -0.012, "DD-PBE0": -0.011, "r²SCAN": -0.012, "PBEsol": -0.01}, "spin_in_its_sphere_in_HSE06": {"p": -0.001, "d": -0.011}, "isotropic_a_MHz": {"HSE06": -16.1, "DD-PBE0": -15.7, "r²SCAN": -16.1, "PBEsol": -13.3}, "axial_b_MHz": {"HSE06": -0.73, "DD-PBE0": -0.69, "r²SCAN": -0.64, "PBEsol": -0.42}, "principal_values_in_HSE06_MHz": [-17.5, -15.9, -14.8], "axis_of_b_in_HSE06": "0.75 -0.61 -0.25"}, {"nucleus": "¹⁷⁷Hf", "count": 1, "place_Å": "-0.16 1.46 -3.95", "from_the_nearest_atom_with_the_most_spin_Å": 2.25, "neighbours": "7 O at 2.02 to 2.25 Å", "spin_on_each_atom": {"HSE06": -0.01, "DD-PBE0": -0.009, "r²SCAN": -0.01, "PBEsol": -0.008}, "spin_in_its_sphere_in_HSE06": {"p": -0.001, "d": -0.01}, "isotropic_a_MHz": {"HSE06": -15.6, "DD-PBE0": -15.0, "r²SCAN": -15.2, "PBEsol": -12.1}, "axial_b_MHz": {"HSE06": 0.32, "DD-PBE0": 0.29, "r²SCAN": 0.26, "PBEsol": 0.01}, "principal_values_in_HSE06_MHz": [-16.1, -15.7, -14.9], "axis_of_b_in_HSE06": "-0.43 0.80 0.41"}, {"nucleus": "¹⁷O", "count": 1, "place_Å": "-1.91 0.44 -4.59", "from_the_nearest_atom_with_the_most_spin_Å": 2.76, "neighbours": "3 Hf at 2.05 to 2.15 Å", "spin_on_each_atom": {"HSE06": 0.021, "DD-PBE0": 0.023, "r²SCAN": 0.025, "PBEsol": 0.027}, "spin_in_its_sphere_in_HSE06": {"s": 0.001, "p": 0.02}, "isotropic_a_MHz": {"HSE06": -5.15, "DD-PBE0": -4.91, "r²SCAN": -5.81, "PBEsol": -3.69}, "core's_part_of_a_in_HSE06_MHz": 3.28, "axial_b_MHz": {"HSE06": -4.22, "DD-PBE0": -4.36, "r²SCAN": -4.66, "PBEsol": -4.63}, "principal_values_in_HSE06_MHz": [-13.6, -0.97, -0.88], "axis_of_b_in_HSE06": "0.37 0.01 0.93", "quadrupole_coupling_eQVzz/h_MHz": {"HSE06": 2.33, "DD-PBE0": 2.3, "r²SCAN": 2.19, "PBEsol": 2.02}, "η_in_HSE06": 0.68}], "agreement_between_methods": {"about": "Each is against HSE06. The overlap is 1 − Σ|s − s′|/Σ(|s| + |s′|) over all atoms, and is 1 where their spins are the same. The counts and the mean are over the shells above that have a principal value of 5 MHz or more in HSE06, and the mean is of the changes' sizes, in the principal value whose axis lies nearest to that of HSE06's largest. DD-PBE0 has nearly HSE06's share of exact exchange in this host, so their agreement is little test.", "DD-PBE0": {"overlap_of_the_atoms'_spins": 0.98, "shells_with_the_same_sign_of_a": "6 of 6", "same_strongest_shell": true, "mean_change_in_the_largest_principal_value_percent": 3}, "r²SCAN": {"overlap_of_the_atoms'_spins": 0.92, "shells_with_the_same_sign_of_a": "6 of 6", "same_strongest_shell": true, "mean_change_in_the_largest_principal_value_percent": 18}, "PBEsol": {"overlap_of_the_atoms'_spins": 0.78, "shells_with_the_same_sign_of_a": "6 of 6", "same_strongest_shell": true, "mean_change_in_the_largest_principal_value_percent": 29}}, "host_crystal": {"space_group": "Pca2_1", "primitive_cell_Å": ["0.0000 5.0301 0.0000", "0.0000 0.0000 5.0588", "5.2461 0.0000 0.0000"], "supercell_matrix": [[-2, 1, -1], [1, -2, -1], [-1, -2, 1]], "nearest_image_Å": 12.4}, "run_times": ["a rough start in PBEsol or PBEsol+U, an HSE06 relaxation, and the couplings in HSE06 and then in the three other methods, in VASP (144 atoms): 7,343 s on 16 vCPUs (AMD EPYC)."]}